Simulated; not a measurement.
{"formula": "Nb10Ga3Sn3", "space_group": "Fmm2", "property": "relaxed structure and formation energy", "method": {"name": "r²SCAN", "program": "dft", "known_error": "On alloys and other crystals with few anions or none in our tests, it missed measured formation enthalpies by 0.05 eV per atom and volumes by 1.5% on average. Its competing phases and elements may have used any of our builds. Put on one zero, their energies agreed within 0.13 meV per atom in nine of ten, but about one magnetic run in fifty ended in another state."}, "notes": ["A learned potential took the relaxation's first steps, and DFT finished it. No distortion of lower symmetry was looked for, except any that an order of spins or orbitals brings, so the crystal may be unstable against one.", "The values with spin–orbit coupling rest on a further run, with no atom moved. All the others leave it out.", "The hull is built from a list of measured and predicted phases of these elements, in the same method. Most of those were relaxed by a learned potential and then loosely by DFT, which in a few left the potential's cell as it was.", "In our tests the cohesive energies of 22 transition metals missed by 0.4 eV per atom on average, and a compound carries its elements' errors in proportion.", "The states at the Fermi level are averaged over about 0.1 eV.", "A label such as Nb1 counts that element's sites, in the structure's order.", "The formation energy is relative to bcc Nb, α-Ga and grey Sn.", "Our list of phases has no other structure of this formula, so none was compared.", "r²SCAN puts grey tin, the reference for Sn, about 0.1 eV per atom too far below white tin, the metal (against the real difference in Mehl et al., arXiv:2010.07168). So a metal's formation energy can be about 0.1 eV too high for each Sn atom, as our fit to measured intermetallics also finds, with a wide scatter. That changes its energy above the hull only where elemental Sn is a competing phase."], "values": {"formation_energy_eV_per_atom": -0.333, "energy_above_hull_meV_per_atom": 7, "cohesive_energy_eV_per_atom": 5.5, "band_gap_eV": 0.0, "states_at_fermi_level_per_eV_per_atom": 0.65, "unenhanced_sommerfeld_coefficient_mJ_per_K2_per_mol_of_atoms": 1.53, "density_g_per_cm3": 8.62, "volume_Å3_per_atom": 17.98, "magnetic_order": "none", "formation_energy_with_spin_orbit_eV_per_atom": -0.335, "band_gap_with_spin_orbit_eV": 0.0, "states_at_fermi_level_with_spin_orbit_per_eV_per_atom": 0.64, "dimensions_of_bonding": 3, "is_polar": true, "nearest_neighbours_Å": {"Nb–Nb": 2.53, "Ga–Ga": 2.56, "Nb–Ga": 2.73, "Nb–Sn": 2.8}, "neighbours": {"Nb1": "4 Ga (2 at 2.76 and 2 at 3.00 Å), 2 Sn at 2.81 and 2.84 Å and 9 Nb at 2.96 to 3.56 Å", "Nb2 and Nb3": "3 Ga at 2.73 to 2.75 Å, 3 Sn at 2.88 to 3.02 Å and 9 Nb at 2.96 to 3.56 Å", "Nb4": "2 Ga at 2.74 Å, 4 Sn (2 at 2.80 and 2 at 3.02 Å) and 9 Nb at 3.00 to 3.46 Å", "Nb5": "10 Nb (2 at 2.53 to 2.59 and 8 at 3.23 to 3.47 Å), 1 Ga at 2.74 Å and 3 Sn (2 at 2.85 and 1 at 2.86 Å)", "Ga1": "10 Nb (2 at 2.73, 4 at 2.74 and 4 at 3.00 Å)", "Ga2": "2 Ga at 2.56 Å and 8 Nb (4 at 2.74, 2 at 2.75 and 2 at 2.76 Å)", "Sn1 and Sn2": "10 Nb at 2.80 to 3.02 Å"}, "shortest_distances_of_other_pairs_Å": {"Sn–Sn": 3.53, "Ga–Sn": 3.57}, "lowest_mixture_of_other_formulas": [{"formula": "Nb5GaSn2", "space_group": "I4/mcm", "share_of_atoms": 0.7, "formation_energy_eV_per_atom": -0.309, "structure_is_from": "the Materials Project"}, {"formula": "Nb3Ga2", "space_group": "P4/mbm", "share_of_atoms": 0.25, "formation_energy_eV_per_atom": -0.449, "structure_is_from": "the Materials Project"}, {"formula": "Nb3Sn", "space_group": "Pm-3n", "share_of_atoms": 0.05, "formation_energy_eV_per_atom": -0.226, "structure_is_from": "the Materials Project"}], "energy_above_that_mixture_meV_per_atom": 7}, "structure": {"cell": {"a": 5.128, "b": 15.018, "c": 14.945}, "sites": [["Nb", "8c", 0, 0.1032, 0], ["Nb", "8c", 0, 0.1046, 0.3595], ["Nb", "8c", 0, 0.1709, 0.5718], ["Nb", "8c", 0, 0.1774, 0.785], ["Nb", "8d", 0.2471, 0, 0.6718], ["Ga", "4a", 0, 0, 0.5093], ["Ga", "8b", 0.25, 0.25, 0.43], ["Sn", "4a", 0, 0, 0.8432], ["Sn", "8c", 0, 0.169, 0.1781]], "relaxed_in": "r²SCAN", "before_relaxation": {"source": "a guess, made by putting other elements into another crystal's structure, and relaxing or resizing it with learned potentials", "space_group": "Fmm2", "cell": {"a": 5.135, "b": 15.043, "c": 14.934}, "sites": [["Nb", "8c", 0, 0.1036, 0], ["Nb", "8c", 0, 0.1043, 0.3606], ["Nb", "8c", 0, 0.1709, 0.572], ["Nb", "8c", 0, 0.1771, 0.7854], ["Nb", "8d", 0.2471, 0, 0.6724], ["Ga", "4a", 0, 0, 0.5101], ["Ga", "8b", 0.25, 0.25, 0.4299], ["Sn", "4a", 0, 0, 0.8437], ["Sn", "8c", 0, 0.1694, 0.1788]]}}, "notes_on_the_results": {"notes": ["The relaxed crystal is itself among the listed phases, one built by analogy with a form of Nb₁₀Sn₃Ge₃.", "No lower state came from starting with parallel or opposed spins."]}, "run_times": {"relaxation_and_ground_state": ["The learned potential PET-MAD, first guess at the structure, which DFT may not use (16 atoms): 13 s on 4 vCPUs (AMD EPYC).", "r²SCAN single point, 2 runs (16 atoms): 35 s (160 k-points, light settings) and 43 s (45 k-points, spin-polarised) on 4 vCPUs (Intel Xeon).", "r²SCAN single point, 12 runs (16 atoms): from 11 s to 47 s (both of those: 160 k-points, spin-polarised, light settings) on 16 vCPUs, summing to 3.7 min.", "r²SCAN relaxation (16 atoms, 160 k-points, 6 steps): 15 s on 16 vCPUs (AMD EPYC).", "r²SCAN single point with band energies (16 atoms, 160 k-points, bands at 186 k-points): 25 s on 16 vCPUs (AMD EPYC).", "r²SCAN single point with density of states (16 atoms, 81 k-points, 648-point k-mesh for the density of states): 16 s on 16 vCPUs (AMD EPYC).", "r²SCAN+SOC single point with density of states (16 atoms, 81 k-points, 648-point k-mesh for the density of states): 43 s on 16 vCPUs (AMD EPYC).", "Together these used 91 vCPU-minutes."]}}